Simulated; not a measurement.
{"formula": "SrPtZnGa", "space_group": "R3m", "property": "plasma frequency and Fermi velocity", "method": {"name": "r²SCAN", "program": "The DFT code and BoltzTraP2 26.3.1", "known_error": "In our tests on 28 metals, its plasma frequencies missed the measured ones by 13% in the median and were mostly too high, most of all in the magnets Fe and FeSn, at 1.7 and 2.6 times the measured."}, "notes": ["BoltzTraP2 interpolated the bands from 264 irreducible k-points. The sums over the Fermi surface are at 300 K, without spin–orbit coupling. The plasma frequency is Drude's, unscreened. All electrons are taken to have one mean free path λ, which isn't calculated. Correlations that make electrons heavier are left out."], "values": {"plasma_frequency_eV": 5.11, "rms_fermi_velocity_1e5_m_per_s": 7.75, "resistivity_times_mean_free_path_1e-16_ohm_m2": 15.8, "lowest_plasma_frequency_eV": 2.64, "highest_plasma_frequency_eV": 5.97, "resistivity_times_mean_free_path_along_best_axis_1e-16_ohm_m2": 12.0, "resistivity_times_mean_free_path_along_worst_axis_1e-16_ohm_m2": 42.2}, "structure": {"cell": {"a": 4.377, "c": 16.4}, "sites": [["Sr", "3a", 0, 0, 0], ["Pt", "3a", 0, 0, 0.1905], ["Zn", "3a", 0, 0, 0.8079], ["Ga", "3a", 0, 0, 0.527]], "relaxed_in": "r²SCAN", "starting_structure": "a calculated one from the Alexandria database"}, "ground_state": {"method": "r²SCAN", "program": "dft", "energy_above_hull_meV_per_atom": 37, "magnetic_order": "none"}, "notes_on_the_results": {"notes": ["The plasma frequency is 5.97 eV in the ab plane and 2.64 along c, with a root mean square of 5.11. On their own k-mesh, these sums have 0.38 states per eV and atom at the Fermi level.", "The resistivity times λ is 12.0 × 10⁻¹⁶ Ω m² in the ab plane and 42.2 along c, with a harmonic mean of 15.8."]}, "run_times": {"this_property": ["r²SCAN single point with band energies, 3 runs (4 atoms, 675 k-points): from 13 s (bands at 101 k-points) to 27 s (bands at 320 k-points) on 4 vCPUs (AMD EPYC), summing to 60 s.", "BoltzTraP2, band interpolation and Boltzmann transport, 2 runs (4 atoms, 3 bands): 8 s (101 irreducible k-points) and 11 s (264 irreducible k-points) on 4 vCPUs (AMD EPYC).", "Together these used 5.3 vCPU-minutes."]}}